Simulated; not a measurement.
{"formula": "Ba2Fe2Ti4O13", "space_group": "C2/m", "property": "infrared spectrum", "method": {"name": "r²SCAN+U (U = 2.5 eV on Fe and 1.4 eV on Ti), from the harmonic vibrations at Γ and the Born charges, with those charges from Berry phases, and with the electronic permittivity in HSE06", "program": "dft", "known_error": "In our tests of r²SCAN on 200 measured infrared and Raman lines of 41 crystals, half of the frequencies were within 1.6% and nine in ten within 7%, soft ones worst, but no intensity was compared with a measurement; none of those tests was on a magnet."}, "notes": ["In our tests HSE06's electronic permittivity was 5% below the measured one in MnO, and 7 to 25% below PBEsol+U's in four oxides.", "By symmetry, the optical modes are 20Ag + 10Bg, seen in Raman spectra alone; and 10Au + 20Bu, seen in infrared spectra alone.", "Only a few kinds of bond are examined in naming a mode's motion, so it may also stretch others.", "The magnetic order has less symmetry than the atoms, and the modes are averaged over its domains, so any splitting that it causes is left out.", "The lines are at their harmonic, transverse frequencies. Stability away from Γ wasn't calculated. Intensities are areas, averaged over directions and for a mole of the formula as it's written. A relative one has the largest as 100, and is null where symmetry forbids the line. Brackets give the direction of the field that is absorbed. Only the main shares of the kinetic energy are given.", "The remaining notes are on the crystal's structure and ground state.", "In our tests on oxides, the gap in r²SCAN with a U missed measured ones by 0.5 eV on average, and was about as often too wide as too narrow.", "r²SCAN+U can choose the wrong magnetic order, or give one to a crystal that really has none."], "caution": "Some of these results are doubtful; see the notes after them.", "values": {"infrared_active_lines": 30, "strongest_line_cm-1": 604, "its_intensity_km_per_mol": 3510, "total_intensity_km_per_mol": 31205, "highest_polar_longitudinal_frequency_cm-1": 886, "lines": [{"frequency_cm-1": 76, "symmetry": "Ag", "relative_intensity": null, "raman_active": true, "kinetic_energy": "Ba 95%"}, {"frequency_cm-1": 86, "symmetry": "Ag", "relative_intensity": null, "raman_active": true, "kinetic_energy": "Ba 93%"}, {"frequency_cm-1": 87, "symmetry": "Bg", "relative_intensity": null, "raman_active": true, "kinetic_energy": "Ba 96%"}, {"frequency_cm-1": 88, "symmetry": "Bu (⊥ b)", "relative_intensity": 8, "raman_active": false, "kinetic_energy": "Ba 63%, O 19%"}, {"frequency_cm-1": 111, "symmetry": "Au (∥ b)", "relative_intensity": 6, "raman_active": false, "kinetic_energy": "Ba 62%"}, {"frequency_cm-1": 121, "symmetry": "Bu (⊥ b)", "relative_intensity": 15, "raman_active": false, "kinetic_energy": "Ba 63%, O 22%"}, {"frequency_cm-1": 137, "symmetry": "Bg", "relative_intensity": null, "raman_active": true, "kinetic_energy": "Ti 76%, Fe 17%"}, {"frequency_cm-1": 140, "symmetry": "Au (∥ b)", "relative_intensity": 7, "raman_active": false, "kinetic_energy": "Ti 88%"}, {"frequency_cm-1": 144, "symmetry": "Ag", "relative_intensity": null, "raman_active": true, "kinetic_energy": "O 35%, Fe 31%, Ti 30%"}, {"frequency_cm-1": 150, "symmetry": "Bu (⊥ b)", "relative_intensity": 4, "raman_active": false, "kinetic_energy": "Ti 55%, O 40%"}, {"frequency_cm-1": 157, "symmetry": "Ag", "relative_intensity": null, "raman_active": true, "kinetic_energy": "Fe 42%, O 34%, Ti 23%"}, {"frequency_cm-1": 171, "symmetry": "Bg", "relative_intensity": null, "raman_active": true, "kinetic_energy": "Ti 82%"}, {"frequency_cm-1": 195, "symmetry": "Au (∥ b)", "relative_intensity": 70, "raman_active": false, "kinetic_energy": "Ti 55%, Fe 28%, O 17%"}, {"frequency_cm-1": 202, "symmetry": "Bg", "relative_intensity": null, "raman_active": true, "kinetic_energy": "Fe 53%, Ti 27%, O 19%"}, {"frequency_cm-1": 204, "symmetry": "Ag", "relative_intensity": null, "raman_active": true, "kinetic_energy": "O 46%, Fe 43%"}, {"frequency_cm-1": 224, "symmetry": "Bu (⊥ b)", "relative_intensity": 51, "raman_active": false, "kinetic_energy": "O 80%"}, {"frequency_cm-1": 235, "symmetry": "Au (∥ b)", "relative_intensity": 51, "raman_active": false, "kinetic_energy": "O 76%, Fe 21%"}, {"frequency_cm-1": 235, "symmetry": "Bu (⊥ b)", "relative_intensity": 98, "raman_active": false, "kinetic_energy": "O 57%, Fe 34%"}, {"frequency_cm-1": 241, "symmetry": "Ag", "relative_intensity": null, "raman_active": true, "kinetic_energy": "Ti 54%, O 43%"}, {"frequency_cm-1": 244, "symmetry": "Au (∥ b)", "relative_intensity": 0, "raman_active": false, "kinetic_energy": "O 97%"}, {"frequency_cm-1": 245, "symmetry": "Bg", "relative_intensity": null, "raman_active": true, "kinetic_energy": "O 96%"}, {"frequency_cm-1": 251, "symmetry": "Bu (⊥ b)", "relative_intensity": 5, "raman_active": false, "kinetic_energy": "Fe 46%, O 38%, Ti 15%"}, {"frequency_cm-1": 270, "symmetry": "Bu (⊥ b)", "relative_intensity": 30, "raman_active": false, "kinetic_energy": "O 72%, Ti 25%"}, {"frequency_cm-1": 272, "symmetry": "Bg", "relative_intensity": null, "raman_active": true, "kinetic_energy": "O 85%"}, {"frequency_cm-1": 275, "symmetry": "Bu (⊥ b)", "relative_intensity": 8, "raman_active": false, "kinetic_energy": "Ti 54%, O 43%"}, {"frequency_cm-1": 277, "symmetry": "Au (∥ b)", "relative_intensity": 43, "raman_active": false, "kinetic_energy": "O 78%, Fe 17%"}, {"frequency_cm-1": 279, "symmetry": "Ag", "relative_intensity": null, "raman_active": true, "kinetic_energy": "O 46%, Ti 43%"}, {"frequency_cm-1": 293, "symmetry": "Ag", "relative_intensity": null, "raman_active": true, "kinetic_energy": "O 86%"}, {"frequency_cm-1": 298, "symmetry": "Ag", "relative_intensity": null, "raman_active": true, "kinetic_energy": "O 68%, Ti 24%"}, {"frequency_cm-1": 307, "symmetry": "Bg", "relative_intensity": null, "raman_active": true, "kinetic_energy": "O 96%"}, {"frequency_cm-1": 308, "symmetry": "Au (∥ b)", "relative_intensity": 16, "raman_active": false, "kinetic_energy": "O 95%"}, {"frequency_cm-1": 318, "symmetry": "Bu (⊥ b)", "relative_intensity": 3, "raman_active": false, "kinetic_energy": "O 38%, Fe 34%, Ti 27%"}, {"frequency_cm-1": 324, "symmetry": "Bu (⊥ b)", "relative_intensity": 0, "raman_active": false, "kinetic_energy": "O 99%"}, {"frequency_cm-1": 326, "symmetry": "Ag", "relative_intensity": null, "raman_active": true, "kinetic_energy": "O 68%, Ti 17%"}, {"frequency_cm-1": 338, "symmetry": "Ag", "relative_intensity": null, "raman_active": true, "kinetic_energy": "O 66%, Ti 28%"}, {"frequency_cm-1": 373, "symmetry": "Ag", "relative_intensity": null, "raman_active": true, "kinetic_energy": "O 81%", "motion": "stretches Fe–O"}, {"frequency_cm-1": 373, "symmetry": "Bu (⊥ b)", "relative_intensity": 14, "raman_active": false, "kinetic_energy": "O 89%"}, {"frequency_cm-1": 397, "symmetry": "Bu (⊥ b)", "relative_intensity": 46, "raman_active": false, "kinetic_energy": "O 68%, Ti 19%"}, {"frequency_cm-1": 399, "symmetry": "Au (∥ b)", "relative_intensity": 72, "raman_active": false, "kinetic_energy": "O 93%", "motion": "stretches Ti–O"}, {"frequency_cm-1": 402, "symmetry": "Bu (⊥ b)", "relative_intensity": 26, "raman_active": false, "kinetic_energy": "O 85%"}, {"frequency_cm-1": 417, "symmetry": "Ag", "relative_intensity": null, "raman_active": true, "kinetic_energy": "O 92%"}, {"frequency_cm-1": 444, "symmetry": "Bg", "relative_intensity": null, "raman_active": true, "kinetic_energy": "O 91%", "motion": "stretches Ti–O"}, {"frequency_cm-1": 450, "symmetry": "Ag", "relative_intensity": null, "raman_active": true, "kinetic_energy": "O 66%, Ti 31%"}, {"frequency_cm-1": 451, "symmetry": "Bu (⊥ b)", "relative_intensity": 1, "raman_active": false, "kinetic_energy": "O 90%"}, {"frequency_cm-1": 461, "symmetry": "Ag", "relative_intensity": null, "raman_active": true, "kinetic_energy": "O 49%, Ti 44%", "motion": "stretches Ti–O"}, {"frequency_cm-1": 466, "symmetry": "Au (∥ b)", "relative_intensity": 47, "raman_active": false, "kinetic_energy": "O 97%", "motion": "stretches Ti–O"}, {"frequency_cm-1": 472, "symmetry": "Bu (⊥ b)", "relative_intensity": 3, "raman_active": false, "kinetic_energy": "O 85%"}, {"frequency_cm-1": 489, "symmetry": "Ag", "relative_intensity": null, "raman_active": true, "kinetic_energy": "O 93%"}, {"frequency_cm-1": 502, "symmetry": "Bu (⊥ b)", "relative_intensity": 66, "raman_active": false, "kinetic_energy": "O 70%, Ti 28%"}, {"frequency_cm-1": 510, "symmetry": "Ag", "relative_intensity": null, "raman_active": true, "kinetic_energy": "O 79%", "motion": "stretches Fe–O"}, {"frequency_cm-1": 527, "symmetry": "Bg", "relative_intensity": null, "raman_active": true, "kinetic_energy": "O 98%", "motion": "stretches Ti–O"}, {"frequency_cm-1": 595, "symmetry": "Au (∥ b)", "relative_intensity": 0, "raman_active": false, "kinetic_energy": "O 96%", "motion": "stretches Fe–O"}, {"frequency_cm-1": 604, "symmetry": "Bu (⊥ b)", "relative_intensity": 100, "raman_active": false, "kinetic_energy": "O 93%", "motion": "stretches Ti–O"}, {"frequency_cm-1": 610, "symmetry": "Bg", "relative_intensity": null, "raman_active": true, "kinetic_energy": "O 97%", "motion": "stretches Fe–O"}, {"frequency_cm-1": 618, "symmetry": "Ag", "relative_intensity": null, "raman_active": true, "kinetic_energy": "O 74%, Ti 25%", "motion": "stretches Ti–O"}, {"frequency_cm-1": 696, "symmetry": "Bu (⊥ b)", "relative_intensity": 76, "raman_active": false, "kinetic_energy": "O 84%", "motion": "stretches Ti–O"}, {"frequency_cm-1": 720, "symmetry": "Bu (⊥ b)", "relative_intensity": 15, "raman_active": false, "kinetic_energy": "O 91%", "motion": "stretches Ti–O"}, {"frequency_cm-1": 754, "symmetry": "Ag", "relative_intensity": null, "raman_active": true, "kinetic_energy": "O 90%", "motion": "stretches Ti–O"}, {"frequency_cm-1": 790, "symmetry": "Ag", "relative_intensity": null, "raman_active": true, "kinetic_energy": "O 82%, Ti 17%", "motion": "stretches Ti–O"}, {"frequency_cm-1": 863, "symmetry": "Bu (⊥ b)", "relative_intensity": 4, "raman_active": false, "kinetic_energy": "O 83%, Ti 16%", "motion": "stretches Ti–O"}]}, "structure": {"cell": {"a": 15.257, "b": 3.893, "c": 9.161, "beta": 98.69}, "sites": [["Ba", "4i", 0.4499, 0, 0.2314], ["Fe", "4i", 0.2408, 0, 0.7673], ["Ti", "4i", 0.1212, 0, 0.0898], ["Ti", "4i", 0.168, 0, 0.4378], ["O", "2a", 0, 0, 0], ["O", "4i", 0.0708, 0, 0.299], ["O", "4i", 0.1286, 0, 0.6148], ["O", "4i", 0.1642, 0, 0.9151], ["O", "4i", 0.2354, 0, 0.2404], ["O", "4i", 0.2992, 0, 0.569], ["O", "4i", 0.3683, 0, 0.8874]], "relaxed_in": "r²SCAN+U (U = 2.5 eV on Fe and 1.4 eV on Ti)", "starting_structure": "a calculated one from the Alexandria database"}, "ground_state": {"method": "r²SCAN+U", "program": "dft", "energy_above_hull_meV_per_atom": 7, "magnetic_order": "antiferromagnetic"}, "notes_on_the_results": {"notes": ["The second strongest line, at 235 cm⁻¹, is 98% as strong as the strongest, so a small error could make them change places.", "The Born charges, as means over directions and each element's atoms, are 2.94 for Ba, 3.81 for Fe, 5.40 for Ti and −2.70 for O. A line's dipole needn't follow from the mean Born charges, since their principal values run from 3.13 to 6.47 for Ti and from −6.07 to −1.31 for O."]}, "run_times": {"this_property": ["r²SCAN+U finite-difference Γ-point phonons with their ground state (42 atoms, 36 k-points, spin-polarised): 33 min on 16 vCPUs (AMD EPYC).", "r²SCAN+U single point with Berry-phase polarisation, 64 runs (42 atoms, 4×4×4 k-mesh, spin-polarised): 40 s to 2.0 min each on 16 vCPUs, summing to 95 min.", "HSE06 single point (42 atoms, 8 k-points, spin-polarised): 75 s on 16 vCPUs (AMD EPYC).", "HSE06 DFPT permittivity and Born charges with their ground state (42 atoms, 8 k-points, further k-points of its own for the field's response, spin-polarised): 11 min on 32 vCPUs (AMD EPYC).", "Together these used 40 vCPU-hours."]}}